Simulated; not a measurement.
{"formula": "RbAg2SbS4", "space_group": "P3_221", "property": "relaxed structure and ground state", "method": {"name": "r²SCAN", "program": "ABINIT 10.8.3", "in_general": "The crystal is relaxed with density functional theory in ABINIT, a plane-wave PAW code, using r²SCAN, a meta-GGA functional, with spin. DFT starts from a learned potential's guess (PET-MAD or PET-OMat) where that lies near the starting structure, and from the starting structure too where the guess goes far. A few collinear magnetic orders are tried wherever a moment survives, and the relaxation keeps the starting symmetry unless such an order lowers it. All this is at 0 K, for perfectly ordered crystals, without zero-point energy, spin–orbit coupling, a Hubbard U or long-range dispersion forces. ABINIT's PAW files are the JTH set, which was made with PBE."}, "structure": {"cell": {"a": 6.672, "c": 16.77}, "sites": [["Rb", "3a", 0.442, 0, "2/3"], ["Ag", "6c", 0.0919, 0.3976, 0.5728], ["Sb", "3b", 0.2804, 0, "1/6"], ["S", "6c", 0.0225, 0.4991, 0.9467], ["S", "6c", 0.092, 0.7604, 0.506]], "relaxed_in": "r²SCAN", "starting_structure": "a measured one from the Crystallography Open Database", "before_relaxation": {"space_group": "P3_221", "cell": {"a": 6.63, "c": 16.7}, "sites": [["Rb", "3a", 0.443, 0, "2/3"], ["Ag", "6c", 0.0979, 0.3807, 0.5705], ["Sb", "3b", 0.2782, 0, "1/6"], ["S", "6c", 0.0198, 0.4934, 0.9467], ["S", "6c", 0.0924, 0.7598, 0.5079]]}}, "values": {"volume_Å3_per_atom": 26.93, "density_g_per_cm3": 4.25, "formation_energy_eV_per_atom": -0.5, "band_gap_eV": 1.03, "least_direct_gap_eV": 1.16, "magnetic_order": "none"}, "measured": ["Measured at an unlisted temperature: a = 6.630 Å and c = 16.700 Å (Schimek et al., Journal of Solid State Chemistry, 1996; COD 1509707). The relaxed volume is 1.7% larger. In the measured cell, the relaxed fractional coordinates put every atom within 0.15 Å of its measured place."], "notes_on_the_results": {"notes": ["Relaxed RbAg₂SbS₄: space group P3_221, 24 atoms in the primitive cell, 26.93 Å³ per atom, 4.25 g/cm³", "Neighbours: Rb has 8 S at 3.40 to 3.51 Å. Ag has 4 S (2 at 2.51, 1 at 2.67 and 1 at 2.71 Å) [AgS₄, with angles of 93 to 142°]. Sb has 4 S at 2.36 Å [SbS₄ tetrahedron]. S1 has 1 Sb at 2.36 Å, 2 Ag at 2.51 and 2.71 Å and 2 Rb at 3.43 and 3.51 Å. S2 has 1 Sb at 2.36 Å, 2 Ag at 2.51 and 2.67 Å and 2 Rb at 3.40 and 3.46 Å. The shortest Ag–Sb distance is 3.83 Å and Rb–Ag 3.83 Å.", "DFT ends in this structure both from the starting structure and from a learned potential's guess.", "Formation energy: −0.500 eV per atom, from bcc Rb (space group Im-3m), fcc Ag (space group Fm-3m), rhombohedral Sb (space group R-3m) and orthorhombic S₈ (space group Fddd).", "Magnetism: no moments survive from a start with parallel spins.", "Band gap (r²SCAN): 1.03 eV, indirect, from A to Γ. At their nearest, the two edges' k-points lie 0.19 Å⁻¹ apart. The least direct gap is 1.16 eV, at Γ."]}, "run_times": {"this_calculation": ["ABINIT, r²SCAN single point, 3 runs (24 atoms): from 8.0 min (9 k-points, spin-polarised, light settings) to 13 min (50 k-points) on 16 vCPUs (AMD EPYC), summing to 28 min.", "The learned potential PET-OMat, finite-difference Hessian to precondition DFT's relaxation, 2 runs (24 atoms): 14 to 17 s each on 4 vCPUs (AMD EPYC).", "ABINIT, r²SCAN relaxation, 2 runs (24 atoms, 9 k-points): 16 min (3 steps) and 29 min (5 steps) on 16 vCPUs (AMD EPYC).", "ABINIT, r²SCAN single point with band energies (24 atoms, 36 k-points, bands at 20 k-points): 10 min on 16 vCPUs (AMD EPYC).", "Together these used 22 vCPU-hours."]}}